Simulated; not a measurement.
{"material": "amorphous SiO₂/largely crystalline HfO₂ with an oxide layer of 75% Al and 25% Po", "family": "dipole layers between amorphous silica and largely crystalline hafnia", "design": {"dopant": "Po", "codopant": "Al", "share": 75}, "added_cations_1e14_per_cm2": {"Al": 5.44, "Po": 1.81}, "method": "Learned potentials made this structure. NEP89 quenched the two films, and PET-MAD relaxed them, and then, with every mass set to 25 u, melted the middle of the stack at 5000 K, held it at 3200 K for 4.5 ps, cooled it to 1400 K in 9 ps and then to 100 K, and relaxed it. r²SCAN at 500 eV (PAW, Γ point, dipole correction) then relaxed it for up to 12 steps, towards 0.12 eV/Å. Atoms tagged 0 stayed where the potentials put them, and those tagged 2 moved as one body. The undoped stacks' and crystalline oxides' values were calculated beforehand in the DFT code, with the same PAW files. A threshold shift is the vacuum step of a blank, which is the same stack with a layer of HfO₂, less this stack's.", "check_against_measurements": "This method missed its check: for six elements, differences between mean shifts were 0.32 V off, where 0.25 was allowed and predicting no change gives 0.44. That supports a large change's direction, and not its size. The other quantities are unchecked. Measured with Al alone, in other stacks: +40 mV for each 10¹⁴/cm² (Suarez-Segovia et al., IEEE Electron Device Letters), and +0.12 V for 0.56 nm of its oxide (Zheng et al., IEEE Transactions on Electron Devices, 2022). No measured shift was compared for Po.", "limits": "There is no silicon channel, gate metal or fixed charge, and the layer was put at the interface by hand. The potentials have no explicit long-range electrostatics. PET-MAD's energies favour large dipoles more than r²SCAN's do, so it probably exaggerates differences between layers. The slab's free faces can set its gap. The melt's height is fixed by an assumed volume for each oxide, which the added thickness mostly repeats.", "note": "This is one small glass. Its step scatters from glass to glass by 0.6 to 1.2 V, depending on the layer, so only the mean of many is a prediction. A state's shares are as the DFT code divides it among the atoms, and another division would give other shares.", "zero_of_the_shifts": "The blank only adds HfO₂ to HfO₂, which should shift nothing, yet its vacuum step lies 0.26 ± 0.05 V from that of the stack with no layer, for an unknown cause. So the zero of these shifts is unsure by about that much, and those from the blank were mostly more negative than the measured ones.", "threshold_shift_of_all_cells_V": {"mean": -0.368, "standard_error": 0.079, "cells": 126, "mean_from_the_stack_with_no_layer": -0.106}, "r2SCAN": {"vacuum_step_hafnia_less_silica_eV": -1.154, "slab_gap_eV": 4.18, "highest_filled_state_shares": {"O": 0.95, "Si": 0.0, "Hf": 0.05, "Al": 0.0, "Po": 0.0}, "lowest_empty_state_shares": {"O": 0.44, "Si": 0.01, "Hf": 0.19, "Al": 0.0, "Po": 0.36}, "threshold_shift_V": 0.138, "largest_force_left_eV_per_angstrom": 0.119, "dopants": {"Al": {"effective_coordination_number": 4.18, "oxygen_bond_angstrom": 1.792, "share_of_its_oxygens_on_Si": 0.41, "share_of_its_oxygens_on_Hf": 0.5}, "Po": {"effective_coordination_number": 3.72, "oxygen_bond_angstrom": 2.092, "share_of_its_oxygens_on_Si": 0.0, "share_of_its_oxygens_on_Hf": 0.88}}, "Si_O_Si_bridges": 40, "oxygens_on_one_Si": 15, "O_O_bonds": 0}, "structure_from_the_learned_potentials": {"cell_angstrom": [10.5, 10.5, 29.0], "elements": "O Si O O O Si Si Si Si O O Si O O O O Si O O O O O O Si O Si O O O O O Si O O O O Si O O Si O O Si O Si Si O O O Si Si Si Si O Si Si O Si O O O Si Si O O O O O O O O O O Hf O O O Hf Hf Hf O O O Hf O O O O Hf Hf Hf Hf O Hf Hf O O O O O Hf Hf O O O Hf Hf Hf O O O O O O O Hf O O O O O O O Hf O O Hf Hf Hf O O Hf O O O O Hf O O O O O O Hf Al O O Al Al Al Po Al Al O O Po O O O O O O O O O", "tags": "100111011111110000011000110101110111101010111000010100011101000001110001222211122121211111112122112221212221222211121112211212122111221122112212111111111111111111111", "positions_angstrom": [[6.78, 7.842, 11.305], [4.524, 10.298, 5.954], [1.972, 4.996, 6.5], [3.669, 0.024, 10.129], [9.793, 6.769, 13.403], [4.428, 3.292, 12.19], [3.104, 3.962, 7.07], [9.87, 5.783, 12.154], [6.052, 7.464, 9.929], [2.522, 10.061, 12.392], [5.809, 10.052, 17.981], [0.67, 5.058, 16.284], [3.961, 1.753, 12.21], [7.218, 4.752, 10.818], [4.598, 0.019, 7.592], [3.506, 0.895, 5.291], [0.924, 6.164, 6.965], [7.426, 4.479, 6.347], [9.435, 8.549, 8.664], [8.563, 4.709, 12.866], [0.011, 0.78, 11.542], [1.912, 10.171, 6.896], [0.801, 6.593, 8.534], [9.848, 1.529, 6.298], [10.422, 1.489, 18.318], [8.451, 4.958, 14.602], [3.828, 8.836, 5.73], [8.322, 2.436, 11.518], [4.62, 3.964, 6.403], [2.611, 5.68, 10.919], [4.837, 6.381, 9.976], [10.442, 7.559, 9.603], [3.237, 8.404, 8.249], [4.949, 4.698, 15.52], [1.788, 8.972, 15.772], [0.753, 6.709, 16.422], [3.897, 0.172, 11.769], [7.57, 10.186, 7.547], [7.676, 3.654, 15.076], [2.565, 8.672, 6.774], [0.727, 8.565, 10.586], [9.697, 3.078, 6.705], [7.442, 3.694, 11.983], [8.857, 8.118, 15.952], [7.44, 7.822, 15.156], [2.15, 1.126, 6.174], [9.974, 0.565, 7.612], [9.91, 5.659, 6.581], [6.497, 2.114, 6.934], [3.814, 5.135, 9.961], [7.138, 0.727, 6.364], [8.946, 0.937, 11.28], [8.919, 4.444, 7.053], [8.658, 4.427, 8.672], [4.135, 9.626, 8.877], [7.289, 5.063, 9.253], [5.497, 8.844, 9.323], [2.216, 5.342, 12.46], [6.092, 4.233, 8.549], [5.265, 9.998, 12.272], [2.488, 2.455, 7.07], [8.942, 10.105, 8.43], [6.124, 3.7, 7.006], [1.508, 7.546, 6.291], [8.492, 1.073, 5.519], [7.15, 6.653, 9.002], [8.557, 0.342, 9.83], [9.708, 6.457, 10.684], [3.309, 4.565, 8.536], [6.03, 0.002, 5.418], [0.724, 1.404, 5.441], [4.456, 3.832, 10.678], [3.585, 2.728, 21.891], [5.336, 3.844, 22.172], [0.089, 5.254, 21.69], [5.329, 5.215, 23.641], [3.593, 3.931, 17.983], [7.029, 0.145, 19.557], [7.026, 5.539, 19.385], [7.088, 1.261, 23.282], [7.086, 0.005, 21.7], [5.094, 6.588, 19.489], [1.834, 10.465, 23.654], [5.439, 2.629, 18.594], [7.083, 7.978, 21.883], [5.391, 9.218, 20.15], [4.003, 0.217, 15.231], [1.672, 6.523, 19.399], [1.995, 7.882, 17.9], [3.692, 0.026, 19.574], [0.016, 5.156, 19.581], [1.927, 2.505, 18.268], [3.574, 5.255, 21.691], [5.76, 0.056, 16.052], [8.839, 3.843, 22.175], [8.832, 5.218, 23.642], [1.903, 9.235, 20.032], [5.342, 4.132, 20.025], [8.841, 10.466, 23.652], [5.336, 10.466, 23.655], [5.333, 9.096, 22.182], [3.477, 5.401, 19.451], [3.582, 0.004, 21.698], [1.807, 3.966, 19.984], [0.088, 2.728, 21.893], [3.579, 6.506, 23.276], [1.836, 3.846, 22.179], [0.272, 10.412, 19.59], [0.087, 0.006, 21.694], [0.082, 7.98, 21.886], [5.339, 2.408, 23.702], [1.828, 7.659, 23.706], [8.752, 4.285, 20.052], [6.643, 4.428, 17.789], [9.905, 4.852, 15.287], [3.587, 1.259, 23.282], [5.309, 1.268, 20.082], [0.656, 4.806, 12.291], [10.024, 0.474, 15.301], [1.838, 2.408, 23.709], [5.334, 7.656, 23.704], [8.338, 10.287, 17.73], [5.895, 2.129, 16.586], [7.081, 6.509, 23.271], [3.722, 1.466, 18.158], [7.078, 5.254, 21.686], [0.751, 7.654, 14.512], [8.834, 9.096, 22.178], [0.088, 1.257, 23.282], [7.386, 1.922, 18.826], [1.746, 1.786, 16.408], [8.857, 8.282, 17.972], [7.09, 2.729, 21.888], [8.829, 7.658, 23.703], [8.838, 9.466, 20.008], [1.894, 1.189, 19.784], [1.832, 9.096, 22.179], [3.581, 7.979, 21.892], [6.019, 3.389, 12.695], [9.236, 6.499, 18.85], [1.832, 5.216, 23.653], [8.837, 2.409, 23.709], [2.038, 4.574, 15.64], [0.082, 6.51, 23.276], [0.862, 9.769, 11.862], [7.476, 6.212, 14.892], [0.472, 4.287, 17.714], [5.354, 8.211, 18.654], [8.885, 10.108, 14.121], [6.269, 3.807, 16.095], [1.986, 0.413, 14.981], [3.555, 4.951, 16.422], [6.817, 9.236, 12.313], [7.551, 0.429, 15.139], [8.167, 0.009, 12.395], [8.882, 1.485, 16.752], [0.064, 9.303, 13.463], [3.318, 6.366, 17.457], [7.695, 8.657, 13.773], [2.086, 6.647, 13.447], [3.686, 8.849, 18.235], [3.31, 4.218, 12.965], [0.258, 8.986, 18.112], [6.14, 8.487, 15.81], [7.012, 7.535, 18.426]]}, "structure_after_r2SCAN": {"cell_angstrom": [10.5, 10.5, 29.0], "elements": "O Si O O O Si Si Si Si O O Si O O O O Si O O O O O O Si O Si O O O O O Si O O O O Si O O Si O O Si O Si Si O O O Si Si Si Si O Si Si O Si O O O Si Si O O O O O O O O O O Hf O O O Hf Hf Hf O O O Hf O O O O Hf Hf Hf Hf O Hf Hf O O O O O Hf Hf O O O Hf Hf Hf O O O O O O O Hf O O O O O O O Hf O O Hf Hf Hf O O Hf O O O O Hf O O O O O O Hf Al O O Al Al Al Po Al Al O O Po O O O O O O O O O", "tags": "100111011111110000011000110101110111101010111000010100011101000001110001222211122121211111112122112221212221222211121112211212122111221122112212111111111111111111111", "positions_angstrom": [[6.748, 7.771, 11.281], [4.524, 10.298, 5.954], [1.972, 4.996, 6.5], [3.652, 0.007, 10.126], [9.718, 6.604, 13.338], [4.384, 3.215, 12.17], [3.104, 3.962, 7.07], [9.826, 5.657, 12.072], [6.023, 7.434, 9.9], [2.507, 9.958, 12.37], [5.778, 9.724, 17.861], [0.651, 4.748, 16.19], [3.912, 1.678, 12.208], [7.199, 4.698, 10.802], [4.598, 0.019, 7.592], [3.506, 0.895, 5.291], [0.924, 6.164, 6.965], [7.426, 4.479, 6.347], [9.435, 8.549, 8.664], [8.552, 4.534, 12.801], [-0.012, 0.684, 11.59], [1.912, 10.171, 6.896], [0.801, 6.593, 8.534], [9.848, 1.529, 6.298], [10.388, 1.139, 18.234], [8.43, 4.7, 14.52], [3.828, 8.836, 5.73], [8.273, 2.332, 11.473], [4.62, 3.964, 6.403], [2.597, 5.645, 10.927], [4.812, 6.355, 9.963], [10.408, 7.521, 9.588], [3.237, 8.404, 8.249], [4.91, 4.338, 15.405], [1.738, 8.732, 15.725], [0.709, 6.392, 16.396], [3.875, 0.102, 11.765], [7.57, 10.186, 7.547], [7.663, 3.384, 14.973], [2.565, 8.672, 6.774], [0.712, 8.482, 10.589], [9.697, 3.078, 6.705], [7.394, 3.59, 11.924], [8.919, 7.831, 15.801], [7.473, 7.578, 15.018], [2.15, 1.126, 6.174], [9.974, 0.565, 7.612], [9.91, 5.659, 6.581], [6.497, 2.114, 6.934], [3.8, 5.106, 9.97], [7.138, 0.727, 6.364], [8.931, 0.848, 11.294], [8.919, 4.444, 7.053], [8.658, 4.427, 8.672], [4.135, 9.626, 8.877], [7.287, 5.055, 9.248], [5.492, 8.831, 9.313], [2.152, 5.232, 12.433], [6.092, 4.233, 8.549], [5.247, 9.926, 12.257], [2.488, 2.455, 7.07], [8.942, 10.105, 8.43], [6.124, 3.7, 7.006], [1.508, 7.546, 6.291], [8.492, 1.073, 5.519], [7.134, 6.638, 8.981], [8.551, 0.297, 9.835], [9.663, 6.386, 10.63], [3.309, 4.565, 8.536], [6.03, 0.002, 5.418], [0.724, 1.404, 5.441], [4.427, 3.782, 10.667], [3.571, 2.334, 21.764], [5.321, 3.451, 22.045], [0.074, 4.861, 21.563], [5.314, 4.822, 23.514], [3.574, 3.574, 17.865], [7.009, -0.24, 19.444], [7.029, 5.193, 19.271], [7.074, 0.868, 23.155], [7.072, -0.389, 21.573], [5.094, 6.217, 19.367], [1.82, 10.071, 23.527], [5.426, 2.262, 18.494], [7.068, 7.585, 21.756], [5.393, 8.833, 20.018], [3.961, -0.08, 15.141], [1.665, 6.14, 19.322], [1.979, 7.525, 17.869], [3.69, -0.344, 19.457], [-0.014, 4.788, 19.467], [1.91, 2.146, 18.188], [3.559, 4.862, 21.563], [5.728, -0.254, 15.945], [8.824, 3.449, 22.048], [8.818, 4.824, 23.515], [1.89, 8.838, 19.891], [5.324, 3.761, 19.9], [8.826, 10.072, 23.525], [5.321, 10.072, 23.528], [5.318, 8.702, 22.055], [3.476, 5.024, 19.348], [3.568, -0.39, 21.571], [1.786, 3.588, 19.859], [0.073, 2.334, 21.766], [3.564, 6.113, 23.149], [1.822, 3.452, 22.052], [0.259, 10.042, 19.479], [0.073, -0.388, 21.567], [0.067, 7.586, 21.759], [5.325, 2.014, 23.574], [1.814, 7.265, 23.578], [8.744, 3.893, 19.921], [6.651, 4.093, 17.669], [9.89, 4.59, 15.175], [3.572, 0.865, 23.155], [5.307, 0.893, 19.97], [0.61, 4.676, 12.184], [9.997, 0.27, 15.259], [1.824, 2.014, 23.582], [5.319, 7.262, 23.577], [8.321, 9.917, 17.618], [5.891, 1.811, 16.483], [7.066, 6.115, 23.144], [3.71, 1.112, 18.06], [7.064, 4.86, 21.559], [0.607, 7.453, 14.539], [8.819, 8.702, 22.051], [0.073, 0.863, 23.155], [7.38, 1.545, 18.704], [1.746, 1.528, 16.314], [8.85, 7.921, 17.87], [7.075, 2.335, 21.761], [8.814, 7.264, 23.576], [8.821, 9.068, 19.876], [1.886, 0.793, 19.667], [1.817, 8.702, 22.052], [3.567, 7.585, 21.764], [5.983, 3.289, 12.649], [9.183, 6.146, 18.789], [1.818, 4.822, 23.525], [8.822, 2.015, 23.582], [2.006, 4.273, 15.526], [0.067, 6.116, 23.148], [0.838, 9.658, 11.864], [7.466, 5.963, 14.801], [0.422, 3.939, 17.593], [5.335, 7.834, 18.524], [8.882, 9.929, 14.073], [6.244, 3.489, 15.988], [1.956, 0.142, 14.916], [3.522, 4.602, 16.316], [6.791, 9.149, 12.292], [7.532, 0.17, 15.102], [8.144, -0.097, 12.384], [8.826, 1.172, 16.734], [0.042, 9.132, 13.427], [3.293, 6.01, 17.363], [7.716, 8.47, 13.676], [1.967, 6.487, 13.468], [3.687, 8.485, 18.118], [3.25, 4.121, 12.932], [0.237, 8.633, 18.004], [6.165, 8.204, 15.685], [6.99, 7.186, 18.263]]}, "run_times": ["melt and quench of 2 cells with the learned potential PET-MAD, 64 runs (165 atoms): 3,810 to 7,407 s each on 4 vCPUs (AMD EPYC).", "r²SCAN relaxation, 127 runs (165 atoms): 298 to 1,766 s each on 16 vCPUs (AMD EPYC, Intel Xeon).", "HSE06 single point, 4 runs (165 atoms): 636 to 881 s each on 16 vCPUs (AMD EPYC, Intel Xeon)."]}